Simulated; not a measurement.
{"formula": "Mg2RhIr2Zn5", "space_group": "P4/mbm", "property": "plasma frequency and Fermi velocity", "method": {"name": "r²SCAN", "program": "The DFT code and BoltzTraP2 26.3.1", "known_error": "In our tests on 28 metals, its plasma frequencies missed the measured ones by 13% in the median and were mostly too high, most of all in the magnets Fe and FeSn, at 1.7 and 2.6 times the measured."}, "notes": ["BoltzTraP2 interpolated the bands from 483 irreducible k-points. The sums over the Fermi surface are at 300 K, without spin–orbit coupling. The plasma frequency is Drude's, unscreened. All electrons are taken to have one mean free path λ, which isn't calculated. Correlations that make electrons heavier are left out."], "values": {"plasma_frequency_eV": 3.77, "rms_fermi_velocity_1e5_m_per_s": 4.91, "resistivity_times_mean_free_path_1e-16_ohm_m2": 18.7, "lowest_plasma_frequency_eV": 2.79, "highest_plasma_frequency_eV": 5.2, "resistivity_times_mean_free_path_along_best_axis_1e-16_ohm_m2": 11.1, "resistivity_times_mean_free_path_along_worst_axis_1e-16_ohm_m2": 28.5}, "structure": {"cell": {"a": 8.901, "c": 3.889}, "sites": [["Mg", "4g", 0.1702, 0.6702, 0], ["Rh", "2a", 0, 0, 0], ["Ir", "4g", 0.3737, 0.8737, 0], ["Zn", "2c", 0, 0.5, 0.5], ["Zn", "8j", 0.0705, 0.1946, 0.5]], "relaxed_in": "r²SCAN", "starting_structure": "a calculated one from the Alexandria database"}, "ground_state": {"method": "r²SCAN", "program": "dft", "energy_above_hull_meV_per_atom": 78, "magnetic_order": "none"}, "notes_on_the_results": {"notes": ["The plasma frequency is 2.79 eV in the ab plane and 5.20 along c, with a root mean square of 3.77. On their own k-mesh, these sums have 0.35 states per eV and atom at the Fermi level.", "The resistivity times λ is 28.5 × 10⁻¹⁶ Ω m² in the ab plane and 11.1 along c, with a harmonic mean of 18.7."]}, "run_times": {"this_property": ["r²SCAN single point with band energies, 7 runs (20 atoms, 160 k-points): from 21 s (bands at 40 k-points) to 90 s (bands at 320 k-points) on 16 vCPUs (Intel Xeon), summing to 6.2 min.", "BoltzTraP2, band interpolation and Boltzmann transport, 4 runs (20 atoms, 8 bands): from 4 s (40 irreducible k-points) to 5 s (483 irreducible k-points) on 4 vCPUs (AMD EPYC), summing to 19 s.", "Together these used 1.7 vCPU-hours."]}}